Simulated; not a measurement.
{"formula": "Ni6RhGa", "space_group": "C2/m", "property": "Bader charges", "method": {"name": "r²SCAN, with Bader's analysis of the density", "program": "our DFT code", "known_error": "In our tests on over 100 crystals, our DFT code's and VASP's mean charges of an element differed by 0.01 e in the median, and by about 0.3 e at most, in perchlorates, where our DFT code's match a calculation with all the electrons."}, "notes": ["Sites are numbered by element in the order of the structure's list, and are given only where an element's atoms differ by 0.05 e or more.", "A Bader charge is not an oxidation state: in a salt it's usually smaller, and in an alloy it also counts how the atoms share the space.", "Our own script averages the atoms' charges, and gives any maximum of the density on a bond between two like atoms of a non-metal or metalloid to those atoms.", "Electrons between the atoms, as in an electride, count as an atom's unless the density has a maximum there.", "The remaining notes are on the crystal's structure and ground state.", "r²SCAN can give a metal moments that are too large, or that the real one lacks, and can choose the wrong order."], "caution": "The crystal's structure or ground state is in some doubt; see the notes after the results.", "values": {"mean_charges_e": {"Ni": -0.02, "Rh": -0.3, "Ga": 0.41}, "charges_of_unlike_sites_e": {"Ni1": 0.03, "Ni2": -0.07, "Ni3": -0.01}, "mean_basin_volumes_Å3": {"Ni": 10.8, "Rh": 14.3, "Ga": 11.2}}, "structure": {"cell": {"a": 7.973, "b": 3.563, "c": 7.107, "beta": 116.56}, "sites": [["Ni", "4i", 0.2473, 0, 0.8716], ["Ni", "4i", 0.25, 0, 0.3766], ["Ni", "4i", 0.5, 0, 0.7485], ["Rh", "2a", 0, 0, 0], ["Ga", "2c", 0, 0, 0.5]], "relaxed_in": "r²SCAN", "starting_structure": "a calculated one from the Alexandria database"}, "ground_state": {"method": "r²SCAN", "program": "our DFT code", "energy_above_hull_meV_per_atom": 72, "magnetic_order": "ferromagnetic"}, "notes_on_the_results": {"notes": ["The remaining notes are on the crystal's structure and ground state.", "The ground state leaves out spin–orbit coupling, which is strong on Rh, and can change or remove the moments, and with them the order and any gap."]}, "run_times": {"this_property": ["Our DFT code, r²SCAN single point with Bader charges (8 atoms, 1,176 k-points, spin-polarised): 80 s on 16 vCPUs (AMD EPYC)."]}}